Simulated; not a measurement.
{"formula": "ZrCoPt2", "space_group": "I4/mmm", "property": "magnetocrystalline anisotropy and orbital moments", "method": {"name": "r²SCAN with spin–orbit coupling, in the projected form, by second variation, summed by tetrahedra", "program": "dft", "known_error": "On 20 ferromagnetic metals in our tests, given their measured structures and orders, it had the measured easy direction for 16 and the anisotropy constant within a factor of two for 10, but another order can reverse its sign. r²SCAN has no unique form for spins that can tilt. On 60 random magnets with small cells, in the DFT code but with smearing, older PAW data and coarser k-meshes, the spin–orbit part in its multicollinear form, which we trust less, differed from the projected form's by a median of 21%, and had the other sign for 6. In the projected form, second variation came within 10% of self-consistent runs for 56 of the 58 of those that had both."}, "notes": ["The anisotropy field is 2K/M, the magnetic hardness is √(K/μ₀M²), and the bound on the energy product is for a coercivity as large as that field.", "With so heavy an element, second variation can be a third off a self-consistent result.", "The anisotropy is for 0 K, and includes the dipolar energy. We haven't tested the orbital moments against measurements.", "The remaining notes are on the crystal's structure and ground state.", "r²SCAN puts the magnetic metals Cr, Fe and Co too low in energy beside many of their compounds, so one that has been made can seem unstable, most of all where that element is among its competing phases.", "r²SCAN can give a metal moments that are too large, or that the real one lacks, and can choose the wrong order."], "values": {"anisotropy_constant_MJ_per_m3": 1.41, "anisotropy_energy_meV_per_magnetic_atom": 0.55, "easy_axis": "c", "direction_is_clear_of_the_k_point_error": true, "anisotropy_field_T": 11, "magnetic_hardness_parameter": 4.06, "bound_on_the_energy_product_kJ_per_m3": 21, "spin_magnetisation_T": 0.33, "orbital_moments_μB": {"spins along c": {"Zr": -0.004, "Co": 0.074, "Pt": 0.031}, "spins along a": {"Zr": -0.02, "Co": 0.073, "Pt": 0.027}}}, "structure": {"cell": {"a": 3.949, "c": 7.978}, "sites": [["Zr", "2a", 0, 0, 0], ["Co", "2b", 0, 0, 0.5], ["Pt", "4d", 0, 0.5, 0.25]], "relaxed_in": "r²SCAN", "starting_structure": "a calculated one from the Alexandria database"}, "ground_state": {"method": "r²SCAN", "program": "dft", "energy_above_hull_meV_per_atom": 66, "magnetic_order": "ferromagnetic"}, "notes_on_the_results": {"notes": ["Spin–orbit coupling is added to the collinear state by second variation. In r²SCAN the spin moments within atomic spheres are Zr −0.14, Co 1.92, Pt 0.11 μB.", "The easy axis is c. Spins at right angles to it, along a, cost 0.55 meV per magnetic atom more, so K = 1.41 MJ/m³, to within about 0.07 from the k-points and how they are summed.", "In meV per magnetic atom, the energy along a less that along c is made of +0.50 from spin–orbit coupling in second variation with smearing, +0.04 from removing the smearing and +0.00 from the dipolar fields between the atoms (without a sample's shape). Half the change in each element's spin–orbit energy is Zr −0.08, Co +0.14, Pt +0.36. That splits what two elements cause together equally between them, and would add up to the first part if second order were exact.", "Orbital moments are means over a site's atoms, projected on orthogonalised (Löwdin) atomic orbitals, in second variation, and positive where parallel to the atom's spin.", "The dipolar part is summed over the spin density of the run without spin–orbit coupling. It leaves out each atom's field on itself, taking an atom to be all the points that lie nearest to it.", "In its projected form, r²SCAN sees the spin density only along the direction that is being tested, so a tilt of the spins away from that direction has no exchange field.", "The finest k-mesh has 16,200 points. The directions' energies are summed on it by tetrahedra, which have no smearing but converge more slowly with the k-mesh. The density, the spin and orbital moments and the elements' shares have a Gaussian smearing of 0.1 eV. The PAW data and the cutoff, of 627 eV, are the defaults of the DFT code."]}, "run_times": {"this_property": ["r²SCAN single point (4 atoms, 600 k-points, spin-polarised): 8 s on 4 vCPUs (Intel Xeon).", "NumPy and SciPy, dipolar sum over the spin density: 1 s on 4 vCPUs (Intel Xeon).", "r²SCAN single point with force-theorem magnetic anisotropy, continued from the converged state, 2 runs (4 atoms, 600 k-points, spin-polarised): 70 s (4,800-point k-mesh for the non-self-consistent bands) and 2.9 min (16,200-point k-mesh for the non-self-consistent bands) on 4 vCPUs (Intel Xeon).", "Together these used 17 vCPU-minutes."]}}